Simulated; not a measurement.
{"material": "amorphous Hf₉₄Si₆ oxynitride with 40% N", "family": "amorphous high-κ oxides", "design": {"base": "Hf", "second": "Si", "second_percent": 6, "third": null, "third_percent": 0, "fourth": null, "fourth_percent": 0, "nitrogen": 40}, "nominal_atomic_percent": {"Hf": 35.25, "N": 25.0, "O": 37.5, "Si": 2.25}, "method": "The learned potential PET-MAD-S 1.6 cooled 6 melts of about 97 atoms (starting temperature 4400 to 4500 K) at 96 to 99 K/ps, with its pressure corrected to DFT's, to 45% of their starting temperature, and then to 300 K in a few ps. r²SCAN+rVV10 then relaxed each glass's atoms and volume at 0 K. Springs kept the hot anions from pairing. So fast a quench leaves more disorder than a real glass has, and the composition may really crystallise or unmix. VASP then calculated the cells in r²SCAN+rVV10 at one k-point, without spin. A cell counts as relaxed if no force is over 0.15 eV/Å. A learned potential proposes how the ions follow a strain or a field, and directions in which it slides are pinned. That can leave one cell's modulus a fifth too high. The moduli are Voigt's averages, an upper bound. Neighbours are counted within 1.32 times the cation's usual distance to its three nearest anions, and their means are over the cations. The mean bond length averages each kind of bond's median. The formation energy is from the elements' crystals and molecules, whose runs had their own cutoff and k-meshes, with no correction. The electrons' responses are plain r²SCAN's. The spectrum is of independent electrons on a finer mesh, with the empty bands raised by HSE06's shift. Tauc's line is fitted where α is 30,000 to 200,000 per cm, and no gap is given where it ends well below the cells' lowest transitions. The index is at 633 nm, from ε∞ in a finite field, with that spectrum's dispersion.", "check_against_measurements": {"summary": "Against measurements on dense films and bulk glasses of oxides and oxynitrides, this method's mean error, and its root-mean-square error in a change, were: density 1% low and 5% (45 cases); Young's modulus 18% low and 21% (29 cases); index 1% high and 3% (34 cases); dielectric constant κ 3% low and 37% (76 cases); Tauc gap 13% low and 23% (31 cases, and 1 with no value). Over amorphous materials of all sorts, they were 1% high and 2% for 50 bond lengths, and 1% high and 13% for 53 coordination numbers. No formation energy or thermal conductivity was compared.", "properties": {"density": {"bar": "met", "least_change_taken_as_resolved": "12%"}, "Young's modulus": {"bar": "missed, with an error in a change of 21% (23% among films), against a bar of 11% and 64% for predicting no change", "least_change_taken_as_resolved": "26%"}, "refractive index": {"bar": "missed, with an error in a change of 4.1% among films, against a bar of 3.5% and 19% for predicting no change", "least_change_taken_as_resolved": "7%"}, "dielectric constant κ": {"bar": "missed, with an error in a change of 37% (45% among films), against a bar of 15% and 90% for predicting no change", "least_change_taken_as_resolved": "57%"}, "Tauc gap": {"bar": "missed, with an error in a change of 23%, against a bar of 9% and 39% for predicting no change", "least_change_taken_as_resolved": "26%"}, "mean bond length": {"bar": "missed, with an error in a change of 2.7% among films, against a bar of 2% and 22% for predicting no change", "least_change_taken_as_resolved": "4%"}, "mean coordination number": {"bar": "missed, with an error in a change of 13% (15% among films), against a bar of 10% and 69% for predicting no change", "least_change_taken_as_resolved": "17%"}}}, "density_g_per_cm3": {"mean": 9.635, "standard_error": 0.07, "cells": 6}, "youngs_modulus_gpa": {"mean": 158.807, "standard_error": 10.735, "cells": 6}, "refractive_index": {"mean": 2.369, "standard_error": 0.012, "cells": 4}, "static_dielectric_constant": {"mean": 21.752, "standard_error": 0.704, "cells": 4}, "tauc_gap_ev": {"mean": 3.455, "standard_error": 0.153, "cells": 4}, "mean_coordination": {"mean": 5.872, "standard_error": 0.041, "cells": 6}, "mean_bond_length_angstrom": {"mean": 2.113, "standard_error": 0.001, "cells": 6}, "formation_energy_ev_per_atom": {"mean": -2.835, "standard_error": 0.01, "cells": 6}, "reuss_lower_bound_on_youngs_modulus_gpa": 139.749, "neighbours": {"Hf": {"N": {"number": 2.646, "median_distance_angstrom": 2.143}, "O": {"number": 3.335, "median_distance_angstrom": 2.123}}, "N": {"Hf": {"number": 3.733, "median_distance_angstrom": 2.143}, "Si": {"number": 0.171, "median_distance_angstrom": 1.731}}, "O": {"Hf": {"number": 3.137, "median_distance_angstrom": 2.123}, "Si": {"number": 0.132, "median_distance_angstrom": 1.658}}, "Si": {"N": {"number": 1.923, "median_distance_angstrom": 1.731}, "O": {"number": 2.231, "median_distance_angstrom": 1.658}}}, "spectrum": {"note": "Near and below the gap it includes the defect states that so fast a quench leaves.", "photon_energy_ev": [2.5, 3.0, 3.5, 4.0, 4.5, 5.0, 5.5, 6.0, 6.5], "epsilon_2": [0.0, 0.007, 0.068, 0.502, 1.443, 2.876, 4.133, 4.917, 5.482]}, "notes_on_the_results": {"remarks": ["HSE06's highest filled and lowest empty levels at Γ, which may be a defect's, lie 3.80, 3.87, 3.24, 2.94 eV apart in the cells. It puts the six levels on each side of the gap 0.82 eV further apart, on average, than r²SCAN does.", "Tauc's line is fitted to the cells' mean r²SCAN spectrum of independent electrons, raised by that much, where α is 30,000 to 200,000 cm⁻¹. α first reaches 10,000 cm⁻¹ at 3.65 eV and 100,000 cm⁻¹ at 4.40 eV.", "The cells' own indices are 2.335, 2.389, 2.372, 2.378, and those cells' mean density is 9.594 g/cm³."]}, "run_times": ["melt and quench on the learned potential PET-MAD-S 1.6 (with VASP's single points, to correct its pressure), 6 runs (96 to 104 atoms): 7,965 to 9,287 s each on 4 vCPUs (AMD EPYC).", "r²SCAN+rVV10 relaxation in VASP, 6 runs (96 to 104 atoms): 227 to 856 s each on 16 vCPUs (AMD EPYC, Intel Xeon).", "r²SCAN response to a field in VASP, 4 runs (96 to 104 atoms): 726 to 1,802 s each on 16 vCPUs (AMD EPYC, Intel Xeon).", "r²SCAN+rVV10 force constants in VASP, 4 runs (96 to 104 atoms): 558 to 687 s each on 16 vCPUs (AMD EPYC, Intel Xeon).", "r²SCAN+rVV10 elastic constants in VASP, 6 runs (96 to 104 atoms): 797 to 1,229 s each on 16 vCPUs (AMD EPYC, Intel Xeon).", "HSE06 levels in VASP, 4 runs (96 to 104 atoms): 171 to 343 s each on 16 vCPUs (AMD EPYC, Intel Xeon).", "r²SCAN optical spectrum in VASP, 4 runs (96 to 104 atoms): 535 to 901 s each on 16 vCPUs (AMD EPYC, Intel Xeon)."]}